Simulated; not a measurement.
{"formula": "PuSbOS2", "space_group": "P2_1/m", "property": "relaxed structure and formation energy", "method": {"name": "r²SCAN+rVV10", "program": "dft", "known_error": "On compounds of Pa to Cm in our tests, with or without rVV10, it missed over 50 measured formation enthalpies by 0.07 to 0.08 eV per atom and 147 volumes by 2.2% on average."}, "notes": ["A learned potential took the relaxation's first steps, and DFT finished it. No distortion of lower symmetry was looked for, except any that an order of spins or orbitals brings, so the crystal may be unstable against one.", "The values with spin–orbit coupling rest on a further run, with no atom moved and the spins started along c. All the others leave it out. With Pa to Cm we haven't tested the coupling's effect on the formation energy against measurement, and it can differ much between functionals and between programs.", "The hull is built from a list of measured and predicted phases of these elements, in the same method. Most of those were relaxed by a learned potential and then loosely by DFT, which in a few left the potential's cell as it was.", "In our tests the cohesive energies of Th to Cm missed by up to 1 eV per atom.", "The density takes Pu's mass number as 244.", "The states at the Fermi level are averaged over about 0.1 eV.", "A label such as S1 counts that element's sites, in the structure's order.", "Our list of phases has no other structure of this formula, so none was compared.", "A partly filled 5f shell has several states in r²SCAN, and a calculation can end in one that is up to 0.1 eV per atom above the lowest, with another gap and another ranking of the magnetic orders. An order of the 5f electrons can distort a crystal far more here than it really does: in our tests it strained a cubic one by 3.5%.", "The moments on plutonium are the spins alone, without the orbital moment, which opposes the spin and is usually as large or larger. The real moments on plutonium, and their order, may be quite different, or they may vanish. With five 5f electrons plutonium's real moment is about 1 μB at most, and with six it is zero, so a larger spin here doesn't mean a larger real moment.", "Plutonium has no stable isotope, so this crystal is radioactive.", "r²SCAN puts the filled 5f levels of plutonium too high and the empty ones too low, which can close a gap, and then makes its magnetic order unreliable.", "r²SCAN+rVV10 can give a metal moments that are too large, or that the real one lacks, and can choose the wrong order."], "caution": "Some of these results are doubtful; see the notes after them.", "structure": {"cell": {"a": 3.923, "b": 4.004, "c": 12.628, "beta": 97.25}, "sites": [["Pu", "2e", 0.1956, 0.25, 0.4011], ["Sb", "2e", 0.3201, 0.25, 0.884], ["O", "2e", 0.7421, 0.25, 0.5004], ["S", "2e", 0.093, 0.25, 0.1361], ["S", "2e", 0.3356, 0.25, 0.6924]], "relaxed_in": "r²SCAN+rVV10", "before_relaxation": {"source": "a calculated one from the Alexandria database", "space_group": "P4/nmm", "origin_choice": 2, "cell": {"a": 3.912, "c": 13.564}, "sites": [["Pu", "2c", 0.25, 0.25, 0.0912], ["Sb", "2c", 0.25, 0.25, 0.6295], ["O", "2a", 0.75, 0.25, 0], ["S", "2c", 0.25, 0.25, 0.3812], ["S", "2c", 0.25, 0.25, 0.812]]}}, "values": {"formation_energy_eV_per_atom": -1.761, "energy_above_hull_meV_per_atom": 21, "cohesive_energy_eV_per_atom": 4.86, "band_gap_eV": 0.0, "states_at_fermi_level_per_eV_per_atom": 0.48, "unenhanced_sommerfeld_coefficient_mJ_per_K2_per_mol_of_atoms": 1.14, "density_g_per_cm3": 7.53, "volume_Å3_per_atom": 19.68, "magnetic_order": "ferromagnetic", "kind_of_order_is_decided_in_this_method": false, "net_moment_μB_per_formula_unit": 4.77, "formation_energy_with_spin_orbit_eV_per_atom": -1.755, "band_gap_with_spin_orbit_eV": 0.0, "states_at_fermi_level_with_spin_orbit_per_eV_per_atom": 0.65, "dimensions_of_bonding": 2, "is_polar": false, "nearest_neighbours_Å": {"Pu–O": 2.3, "Sb–S": 2.43}, "neighbours": {"Pu": "4 O (1 at 2.30, 1 at 2.34 and 2 at 2.35 Å) and 5 S (2 at 3.02, 2 at 3.05 and 1 at 3.32 Å) [1 more S at 3.65 Å]", "Sb": "5 S (1 at 2.43, 2 at 2.57 and 2 at 3.09 Å) [SbS₃ trigonal pyramid; 1 more S at 3.41 Å]", "O": "4 Pu (1 at 2.30, 1 at 2.34 and 2 at 2.35 Å)", "S1": "4 Sb (2 at 2.57 and 2 at 3.09 Å, the nearest two 102° apart) and 1 Pu at 3.32 Å", "S2": "1 Sb at 2.43 Å and 4 Pu (2 at 3.02 and 2 at 3.05 Å)"}, "shortest_distances_of_other_pairs_Å": {"Sb–Sb": 3.68, "Pu–Pu": 3.68}, "lowest_mixture_of_other_formulas": [{"formula": "PuOS", "space_group": "P4/nmm", "share_of_atoms": 0.6, "formation_energy_eV_per_atom": -2.791, "structure_is_by_analogy": true}, {"formula": "Sb2S3", "space_group": "Pnma", "share_of_atoms": 0.333, "formation_energy_eV_per_atom": -0.319, "structure_is_from": "the Materials Project"}, {"formula": "Sb", "share_of_atoms": 0.067}], "energy_above_that_mixture_meV_per_atom": 21}, "notes_on_the_results": {"notes": ["The crystal's relaxation began in space group P4/nmm with 10 atoms in the primitive cell, and didn't keep that symmetry.", "Through its 4 O and 5 S, Pu shares faces with 4 Pu, edges with 4 Pu and 4 Sb, and corners with 4 Pu. Through its 5 S, Sb shares edges with 4 Pu and 4 Sb, and corners with 4 Sb (Sb–S–Sb 165°).", "The strongest bonds, judged by their lengths, form layers, and the shortest contact between those is Sb–S at 3.41 Å.", "The formation energy is relative to distorted δ-Pu (not its usual form, antiferromagnetic in r²SCAN+rVV10, unlike the real metal), rhombohedral Sb, O₂ molecules and orthorhombic S₈.", "The magnetic order is undecided, since an order that lay near or below parallel spins in rougher runs has no final run on this structure.", "Spin–orbit coupling's change in the states at the Fermi level is so large that it may come from a sharp peak in the density of states, and is then unreliable."]}, "run_times": {"relaxation_and_ground_state": ["The learned potential PET-OMat, first guess at the structure, which DFT may not use (10 atoms): 14 s on 4 vCPUs (Intel Xeon).", "r²SCAN+rVV10 single point, 16 runs (10 atoms, spin-polarised): from 41 s (50 k-points) to 2.0 min (196 k-points, light settings) on 4 vCPUs (Intel Xeon), summing to 20 min.", "r²SCAN+rVV10 single point, 15 runs (spin-polarised): from 20 s (20 atoms, 128 k-points, light settings) to 4.0 min (20 atoms, 100 k-points, light settings) on 16 vCPUs, summing to 18 min.", "r²SCAN+rVV10 relaxation, 10 runs (spin-polarised): from 2.0 min (10 atoms, 196 k-points, 8 steps) to 35 min (40 atoms, 60 k-points, 16 steps) on 16 vCPUs (Intel Xeon), summing to 90 min.", "r²SCAN+rVV10 relaxation, unconverged, 2 runs (20 atoms, 120 k-points, spin-polarised, 30 steps): 30 to 36 min each on 16 vCPUs (Intel Xeon).", "r²SCAN+rVV10 single point with band energies (10 atoms, 480 k-points, bands at 314 k-points, spin-polarised): 93 s on 16 vCPUs (Intel Xeon).", "r²SCAN+rVV10 single point with density of states (10 atoms, 96 k-points, 768-point k-mesh for the density of states, spin-polarised): 64 s on 16 vCPUs (Intel Xeon).", "r²SCAN+rVV10+SOC single point with density of states (10 atoms, 96 k-points, 768-point k-mesh for the density of states): 6.2 min on 16 vCPUs (Intel Xeon).", "Together these used 50 vCPU-hours."]}}